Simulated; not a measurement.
{"formula": "Cs2Pb(NO3)2Cl2", "space_group": "I4_1/amd", "property": "spin–orbit splittings at the band edges", "method": {"name": "r²SCAN with spin–orbit coupling", "program": "dft", "known_error": "In our tests on 11 semiconductors with no atom heavier than tellurium, r²SCAN's split-off energies were typically 5% under the measured ones (in Carrier and Wei, arXiv:cond-mat/0403409), while its gaps are usually too narrow, and its spin splittings have had only one test against measurement (Sakano et al., arXiv:1205.3005)."}, "notes": ["The bands, and so the gap, were made self-consistent with spin–orbit coupling, with no atom moved.", "The crystal has an inversion, which with time reversal keeps every level twofold, so no band's spins are split.", "Coordinates of k are in the reciprocal axes of the conventional cell.", "The remaining notes are on the crystal's structure and ground state.", "The gap in r²SCAN is typically 20 to 30% too narrow, by our tests.", "With spin–orbit coupling a gap in r²SCAN is usually too narrow, so it needn't be nearer the real one than the gap without."], "structure": {"origin_choice": 2, "cell": {"a": 5.714, "c": 32.814}, "sites": [["Cs", "8e", 0, 0.25, 0.3019], ["Pb", "4a", 0, 0.75, 0.125], ["N", "8e", 0, 0.25, 0.7778], ["Cl", "8e", 0, 0.25, 0.1153], ["O", "8e", 0, 0.25, 0.0099], ["O", "16h", 0, 0.0598, 0.7974]], "relaxed_in": "r²SCAN", "starting_structure": "a measured one from the Crystallography Open Database"}, "values": {"r²SCAN_gap_without_the_coupling_eV": 3.12, "r²SCAN_gap_with_the_coupling_eV": 2.54, "valence_top_at": "zone-boundary point k = (0.5, 0.5, 0)", "conduction_bottom_at": "near k = (0.48, 0.48, 0.04)", "valence_spin_splitting_meV": 0, "valence_spin_splitting_coefficient_α_eV_Å": 0, "conduction_spin_splitting_meV": 0, "conduction_spin_splitting_coefficient_α_eV_Å": 0}, "ground_state": {"method": "r²SCAN", "program": "dft", "energy_above_hull_meV_per_atom": 0, "magnetic_order": "none"}, "notes_on_the_results": {"notes": ["Without the coupling, neither edge is a threefold level that lies clear of the other bands, so no split-off energy is given."]}, "run_times": {"this_property": ["r²SCAN+SOC single point with band energies (26 atoms, 25 k-points, with a search for the band edges over many further k-points): 24 s on 16 vCPUs (AMD EPYC)."]}}